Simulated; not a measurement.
{"material": "Pd(111) on Hf-ended HfB₂(0001) (aluminium diboride structure)", "family": "metal films on ceramics with which they would react", "design": {"metal": "Pd(111)", "substrate": "HfB2(0001):Hf"}, "interface": "Pd(111) on Hf-ended HfB₂(0001) (aluminium diboride structure)", "metal_structure": "fcc", "model": "A clean film on a clean face, at 0 K. It is strained to a common cell with at least six of its atoms to a layer, and never to a smaller one or a multiple of that, even where the two lattices match, so it usually meets the face at many different sites. The work of adhesion is the work to part them, or twice the metal's surface energy if that is less. The contact angle follows from it by the Young–Dupré equation.", "method": "r²SCAN+rVV10 with PAW at 450 eV, in the DFT code. The learned potential PET-MAD searched for the face's reconstruction and the film's placing, and DFT relaxed the lowest that it found, with the ceramic's lower half held and the film's outer layers rigid. There is no dipole correction. Each material's crystal and surface energy, and an insulator's band edges, were calculated once beforehand, and aren't among this design's timed runs.", "check_against_measurements": {"summary": "This method failed its check. On 45 pairs that would react, changes in the work of adhesion were 1.3 J/m² from those of liquid drops, mostly read at second hand, where 0.45 was allowed and predicting none gives 0.94. Under half of the large changes had the right sign. The drops' works were divided by 0.78, for temperature. A real drop lies on the products of its reaction, while this film lies on the unreacted crystal. The angle was not scored, and the height and any barrier are unchecked.", "properties": {}}, "work_of_adhesion_J_per_m2": 3.78, "work_to_part_J_per_m2": 5.79, "work_to_part_before_sides_relax_J_per_m2": 5.91, "work_to_part_by_PET_MAD_J_per_m2": 5.28, "given_back_as_sides_relax_J_per_m2": {"film": 0.1, "ceramic": 0.02}, "contact_angle_degrees": 0, "metal_surface_energy_J_per_m2": 1.89, "ceramic_surface_energy_mean_of_both_faces_J_per_m2": 4.41, "first_layer_above_highest_ceramic_atom_angstrom": 2.26, "first_layer_to_nearest_ceramic_atom": {"Pd–Hf": {"least_angstrom": 2.49, "mean_angstrom": 2.61, "film_atoms": 9, "film_atoms_near_the_least": 9, "near_means_within_angstrom": 0.35}, "Pd–B": {"least_angstrom": 3.89, "mean_angstrom": 4.09, "film_atoms": 9, "film_atoms_near_the_least": 8, "near_means_within_angstrom": 0.35}}, "in_the_top_angstrom_of_a_cell_of_the_bare_face": "1 Hf", "area_angstrom2": 59.5, "film_principal_strains": [0.0039, 0.0039], "angle_as_laid_between_film_shortest_in_plane_bond_and_face_shortest_repeat_degrees": 19.1, "k_mesh": [4, 4, 1], "structure_relaxed_by_PET_MAD": {"cell_angstrom": [[-7.831, 2.713, 0.0], [-6.265, -5.425, 0.0], [0.0, 0.0, 28.665]], "elements": ["Hf", "Hf", "Hf", "Hf", "Hf", "Hf", "Hf", "B", "B", "B", "B", "B", "B", "B", "B", "B", "B", "B", "B", "B", "B", "Hf", "Hf", "Hf", "Hf", "Hf", "Hf", "Hf", "B", "B", "B", "B", "B", "B", "B", "B", "B", "B", "B", "B", "B", "B", "Hf", "Hf", "Hf", "Hf", "Hf", "Hf", "Hf", "B", "B", "B", "B", "B", "B", "B", "B", "B", "B", "B", "B", "B", "B", "Pd", "Pd", "Pd", "Pd", "Pd", "Pd", "Pd", "Pd", "Pd", "Pd", "Pd", "Pd", "Pd", "Pd", "Pd", "Pd", "Pd", "Pd", "Pd", "Pd", "Pd", "Pd", "Pd", "Pd", "Pd", "Pd", "Pd", "Pd", "Pd", "Pd", "Pd", "Pd", "Pd", "Pd", "Pd", "Pd"], "positions_angstrom": [[-10.928, -2.7, 14.051], [-9.387, 0.037, 14.059], [-7.835, -2.738, 14.051], [-6.291, -0.005, 14.058], [-4.698, -2.709, 14.085], [-3.152, 0.025, 14.05], [-7.802, 2.694, 14.059], [-4.703, 0.906, 12.359], [-9.392, -1.8, 12.359], [-7.826, -4.524, 12.36], [-6.266, -1.813, 12.364], [-12.52, -1.806, 12.365], [-3.135, -1.8, 12.364], [-7.829, 0.907, 12.345], [-9.396, -3.615, 12.343], [-7.833, -0.906, 12.36], [-6.259, -3.622, 12.364], [-4.705, -0.904, 12.364], [-10.959, -0.895, 12.365], [-1.567, -0.897, 12.359], [-6.257, 1.81, 12.36], [-10.963, -2.708, 10.622], [-9.398, 0.004, 10.622], [-7.829, -2.711, 10.622], [-6.264, 0.001, 10.622], [-4.698, -2.711, 10.631], [-3.134, 0.001, 10.622], [0.002, 0.003, 10.622], [-4.698, 0.904, 8.891], [-9.397, -1.808, 8.891], [-7.831, -4.521, 8.891], [-6.265, -1.808, 8.891], [-12.529, -1.808, 8.891], [-3.132, -1.808, 8.891], [-7.831, 0.904, 8.891], [-9.397, -3.617, 8.891], [-7.831, -0.904, 8.891], [-6.265, -3.617, 8.891], [-4.698, -0.904, 8.891], [-10.963, -0.904, 8.891], [-1.566, -0.904, 8.891], [-6.265, 1.808, 8.891], [-10.963, -2.713, 7.114], [-9.397, -0.0, 7.114], [-7.831, -2.713, 7.114], [-6.265, -0.0, 7.114], [-4.698, -2.713, 7.114], [-3.132, -0.0, 7.114], [0.0, 0.0, 7.114], [-4.698, 0.905, 5.5], [-9.396, -1.808, 5.5], [-7.83, -4.521, 5.5], [-6.264, -1.808, 5.5], [-12.529, -1.808, 5.5], [-3.132, -1.808, 5.5], [-7.83, 0.905, 5.5], [-9.398, -3.617, 5.5], [-7.832, -0.905, 5.5], [-6.265, -3.617, 5.5], [-4.699, -0.905, 5.5], [-10.964, -0.905, 5.5], [-1.567, -0.905, 5.5], [-6.265, 1.808, 5.5], [-7.19, -1.683, 16.323], [-5.033, 0.009, 16.319], [-9.365, -3.616, 16.254], [-4.653, -2.706, 16.599], [-2.503, -1.022, 16.324], [-6.83, -4.378, 16.329], [-9.953, -1.04, 16.331], [-7.799, 0.907, 16.259], [-12.121, -2.702, 16.333], [-8.822, -2.113, 18.62], [-6.73, -0.264, 18.64], [-10.926, -3.901, 18.618], [-6.259, -2.997, 18.705], [-4.11, -1.172, 18.704], [-8.326, -4.823, 18.62], [-11.437, -1.239, 18.706], [-9.341, 0.574, 18.641], [-13.575, -3.011, 18.645], [-10.401, -2.404, 20.918], [-8.313, -0.596, 20.918], [-6.225, 1.213, 20.918], [-7.791, -3.308, 20.918], [-5.703, -1.5, 20.918], [-3.614, 0.309, 20.918], [-5.181, -4.212, 20.918], [-3.092, -2.404, 20.918], [-1.004, -0.596, 20.918], [-7.269, -1.801, 23.165], [-5.181, 0.007, 23.165], [-9.357, -3.61, 23.165], [-4.659, -2.705, 23.165], [-2.57, -0.897, 23.165], [-6.747, -4.514, 23.165], [-9.879, -0.897, 23.165], [-7.791, 0.912, 23.165], [-11.967, -2.705, 23.165]]}, "structure_relaxed_by_DFT": {"cell_angstrom": [[-7.831, 2.713, 0.0], [-6.265, -5.425, 0.0], [0.0, 0.0, 28.665]], "elements": ["Hf", "Hf", "Hf", "Hf", "Hf", "Hf", "Hf", "B", "B", "B", "B", "B", "B", "B", "B", "B", "B", "B", "B", "B", "B", "Hf", "Hf", "Hf", "Hf", "Hf", "Hf", "Hf", "B", "B", "B", "B", "B", "B", "B", "B", "B", "B", "B", "B", "B", "B", "Hf", "Hf", "Hf", "Hf", "Hf", "Hf", "Hf", "B", "B", "B", "B", "B", "B", "B", "B", "B", "B", "B", "B", "B", "B", "Pd", "Pd", "Pd", "Pd", "Pd", "Pd", "Pd", "Pd", "Pd", "Pd", "Pd", "Pd", "Pd", "Pd", "Pd", "Pd", "Pd", "Pd", "Pd", "Pd", "Pd", "Pd", "Pd", "Pd", "Pd", "Pd", "Pd", "Pd", "Pd", "Pd", "Pd", "Pd", "Pd", "Pd", "Pd", "Pd"], "positions_angstrom": [[-10.934, -2.707, 14.075], [-9.388, 0.029, 14.079], [-7.839, -2.737, 14.074], [-6.29, -0.006, 14.078], [-4.705, -2.713, 14.091], [-3.151, 0.02, 14.073], [-7.812, 2.691, 14.079], [-4.702, 0.904, 12.376], [-9.396, -1.804, 12.376], [-7.829, -4.524, 12.377], [-6.267, -1.811, 12.377], [-12.526, -1.808, 12.38], [-3.135, -1.806, 12.38], [-7.83, 0.905, 12.361], [-9.396, -3.616, 12.359], [-7.832, -0.906, 12.377], [-6.263, -3.62, 12.378], [-4.703, -0.905, 12.378], [-10.962, -0.9, 12.38], [-1.567, -0.901, 12.376], [-6.261, 1.808, 12.378], [-10.964, -2.712, 10.64], [-9.398, -0.0, 10.64], [-7.83, -2.712, 10.64], [-6.264, -0.0, 10.64], [-4.698, -2.713, 10.645], [-3.132, -0.001, 10.64], [0.0, 0.001, 10.64], [-4.698, 0.904, 8.891], [-9.397, -1.808, 8.891], [-7.831, -4.521, 8.891], [-6.265, -1.808, 8.891], [-12.529, -1.808, 8.891], [-3.132, -1.808, 8.891], [-7.831, 0.904, 8.891], [-9.397, -3.617, 8.891], [-7.831, -0.904, 8.891], [-6.265, -3.617, 8.891], [-4.698, -0.904, 8.891], [-10.963, -0.904, 8.891], [-1.566, -0.904, 8.891], [-6.265, 1.808, 8.891], [-10.963, -2.713, 7.114], [-9.397, 0.0, 7.114], [-7.831, -2.713, 7.114], [-6.265, 0.0, 7.114], [-4.698, -2.713, 7.114], [-3.132, 0.0, 7.114], [0.0, 0.0, 7.114], [-4.698, 0.905, 5.5], [-9.396, -1.808, 5.5], [-7.83, -4.521, 5.5], [-6.264, -1.808, 5.5], [-12.529, -1.808, 5.5], [-3.132, -1.808, 5.5], [-7.83, 0.905, 5.5], [-9.398, -3.617, 5.5], [-7.832, -0.905, 5.5], [-6.265, -3.617, 5.5], [-4.699, -0.905, 5.5], [-10.964, -0.905, 5.5], [-1.567, -0.905, 5.5], [-6.265, 1.808, 5.5], [-7.19, -1.705, 16.333], [-5.05, 0.016, 16.334], [-9.356, -3.616, 16.249], [-4.636, -2.703, 16.58], [-2.502, -0.992, 16.337], [-6.809, -4.396, 16.345], [-9.926, -1.023, 16.346], [-7.792, 0.906, 16.27], [-12.087, -2.705, 16.348], [-8.813, -2.117, 18.618], [-6.732, -0.265, 18.644], [-10.93, -3.893, 18.617], [-6.249, -2.998, 18.686], [-4.117, -1.175, 18.689], [-8.331, -4.829, 18.617], [-11.438, -1.232, 18.691], [-9.346, 0.571, 18.644], [-13.578, -3.009, 18.646], [-10.406, -2.407, 20.901], [-8.318, -0.598, 20.901], [-6.23, 1.21, 20.901], [-7.796, -3.311, 20.901], [-5.708, -1.503, 20.901], [-3.619, 0.306, 20.901], [-5.186, -4.215, 20.901], [-3.097, -2.407, 20.901], [-1.009, -0.598, 20.901], [-7.274, -1.804, 23.148], [-5.186, 0.004, 23.148], [-9.362, -3.612, 23.148], [-4.663, -2.708, 23.148], [-2.575, -0.9, 23.148], [-6.752, -4.517, 23.148], [-9.884, -0.9, 23.148], [-7.796, 0.909, 23.148], [-11.972, -2.708, 23.148]]}, "work_of_adhesion_is_capped": "The calculated work to part is larger than the metal's own work of cohesion, so the work of adhesion is the latter. The work to part is the interface's, and a margin of under about 0.1 J/m² doesn't settle which would break first.", "notes_on_the_results": {"warnings": ["By PET-MAD's energies of known phases, these two would react, by 0.20 eV an atom. This is their contact before any new phase has grown."]}, "run_times": ["search of a film's placings with PET-MAD (99 atoms): 38 s on 16 vCPUs (Intel Xeon).", "r²SCAN+rVV10 relaxation of a slab, 5 runs (36 to 99 atoms): 38 to 259 s each on 16 vCPUs (AMD EPYC, Intel Xeon)."]}